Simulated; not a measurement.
{"formula": "V6Ge5", "space_group": "Ibam", "property": "magnetic moments under pressure", "method": {"name": "r²SCAN, from cells of slightly less and more volume with the shape and atoms relaxed, at 0 K", "program": "dft", "known_error": "In our tests of r²SCAN on three strongly magnetic metals, the net moment's fall with pressure was within 12% of the measured one in two of them, but three times too small in YFe₂, and in 29 crystals whose d ln m/d ln V was 1 or more, another meta-GGA found no magnetic order in half, and typically differed by a factor of two in the rest."}, "notes": ["r²SCAN can give V, Cr or Mn moments that are too large, or that the real metal lacks, and may then make it far too soft. In one test, on ten metals in which a third or more of the atoms were of those elements and had at least 1 μB, three bulk moduli were 24 to 43% below the measured ones, and the rest within 18%.", "The remaining notes are on the crystal's structure and ground state.", "r²SCAN can give a metal moments that are too large, or that the real one lacks, and can choose the wrong order.", "r²SCAN's large moments on V made several metals' volumes over 5% too large in our tests."], "caution": "The crystal's structure or ground state is in some doubt; see the notes after the results.", "values": {"log_moment_slope_with_log_volume": 5.05, "hydrostatic_bulk_modulus_GPa": 122}, "structure": {"cell": {"a": 7.636, "b": 16.494, "c": 5}, "sites": [["V", "8g", 0, 0.3091, 0.25], ["V", "8j", 0.115, 0.1475, 0], ["V", "8j", 0.2461, 0.4346, 0], ["Ge", "4a", 0, 0, 0.25], ["Ge", "8j", 0.0981, 0.5665, 0], ["Ge", "8j", 0.1993, 0.7885, 0]], "relaxed_in": "r²SCAN", "starting_structure": "a guess, made by putting other elements into another crystal's structure, and relaxing or resizing it with learned potentials"}, "ground_state": {"method": "r²SCAN", "program": "dft", "energy_above_hull_meV_per_atom": 19, "magnetic_order": "ferrimagnetic", "kind_of_order_is_decided_in_this_method": false}, "notes_on_the_results": {"notes": ["With 2% less and more volume (steps of 0.02 in ln V), and the shape and atoms relaxed, in the same magnetic order, the pressure changes by +2.54 and −2.34 GPa, which is a bulk modulus of 122 GPa. Each 1% of volume changes a by 0.28%, b by 0.34% and c by 0.37%.", "The integral of the spin density's size, which is 0.78 μB per atom, changes by −10.96% when squeezed and by +9.23% when stretched, so d ln m/d ln V is 5.05. The net moment changes by +0.104 and −0.082 μB per formula unit.", "The remaining notes are on the crystal's structure and ground state.", "The magnetic order is undecided, since the lowest states are too close to rank with confidence.", "In its magnetic order, a distortion shifts atoms by up to 0.02 Å, which is averaged out in the structure that is given."]}, "run_times": {"this_property": ["r²SCAN relaxation in a fixed cell, 7 runs (22 atoms, 320 k-points, spin-polarised): from 3.3 min (4 steps) to 5.4 min (5 steps) on 16 vCPUs (Intel Xeon), summing to 32 min."]}}